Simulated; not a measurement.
{"formula": "BeS", "space_group": "F-43m", "property": "orbital make-up of the electronic states", "method": {"name": "r²SCAN, with Löwdin's projections of the states", "program": "our DFT code", "known_error": "In our tests on 61 crystals, our DFT code and VASP agreed within 0.05 eV on a centre and 1 point on a share nine times in ten, but another choice of orbitals often changes a share by 10 to 60% of itself, and typically moves a centre by 0.1 eV, or by 0.3 for an early metal's d and 0.7 for a metal's p."}, "notes": ["Our DFT code projects the states on free atoms' orbitals, made orthogonal by Löwdin's method, and our own script averages over energy, so counts and shares are approximate.", "A shell's centre is the mean energy of the middle 80% of its filled states, over all its element's atoms, and its marks are the means around their 10% and 90% points. Its count includes its share of the bonds, so a formally empty shell has one too.", "Energies are from the valence-band top, and states are counted down to −17 eV. A shell may have gaps between its marks, so its centre is a mean and needn't be a level. Weight in a distant band can pull a mark far out, and the centre too.", "The shares of the highest filled and the lowest empty state are means over any states that are degenerate with them. Those within 0.3 eV can differ, since a flatter band nearby can outweigh that state.", "The remaining notes are on the crystal's structure and ground state.", "The gap in r²SCAN is typically 20 to 30% too narrow, by our tests."], "caution": "Some of these results are doubtful; see the notes after them.", "structure": {"cell": {"a": 4.869}, "sites": [["Be", "4a", 0, 0, 0], ["S", "4c", 0.25, 0.25, 0.25]], "relaxed_in": "r²SCAN", "starting_structure": "a measured one from the Crystallography Open Database"}, "values": {"filled_shells": {"S 3p": {"electrons_per_atom": 4.5, "centre_eV": -2.73, "lower_mark_eV": -4.9, "upper_mark_eV": -0.9}}, "shares_within_0.3_eV_of_the_valence_band_top_percent": {"S 3p": 90, "the rest": 10}, "shares_within_0.3_eV_of_the_conduction_band_bottom_percent": {"S 3p": 1, "the rest": 99}, "shares_of_the_highest_filled_state_percent": {"S 3p": 93, "the rest": 7}, "shares_of_the_lowest_empty_state_percent": {"the rest": 100}}, "ground_state": {"method": "r²SCAN", "program": "our DFT code", "energy_above_hull_meV_per_atom": 0, "magnetic_order": "none"}, "notes_on_the_results": {"notes": ["The rest of the states lies in shells that aren't named, such as most elements' outer s, or in no orbital, as between the atoms. At the conduction-band bottom it is so large that the named shells are a poor description."]}, "run_times": {"this_property": ["Our DFT code, r²SCAN single point with density of states (2 atoms, 9×9×9 k-mesh, 20×20×20 k-mesh for the density of states): 3 s on 4 vCPUs (Intel Xeon)."]}}